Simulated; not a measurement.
{"formula": "BaWTeO5F2", "space_group": "P2_1/c", "property": "point defect", "of": {"defect": "W vacancy"}, "method": {"name": "r²SCAN supercell at one k-point, searched from several starting structures in PBEsol, corrected for its size, and set against HSE06's band edges", "program": "VASP 6.6.1, with our DFT code for the band edges and the permittivity, and pydefect 0.10.1 for the correction"}, "notes": ["Charges from +2 to −6 were calculated, in a supercell of 80 atoms whose images lie 11.0 Å apart. There, at one mean-value k-point, away from Γ, VASP relaxed 94 defect structures with PBEsol, and then, with r²SCAN, the best at each charge that the defect held. A relaxation stops, often at its first step in the second functional, once it is predicted to gain under 4 meV more in the first or 8 meV in the second, and that gain is counted. One that runs out of steps may have up to 50 meV left. The size correction (after Kumagai and Oba) uses a static permittivity of 8 to 27 by axis.", "The band edges are HSE06's, by our DFT code, 4.5 eV apart. Aligned by the mean electrostatic potential, HSE06's valence-band top lies 0.53 eV below r²SCAN's, and its conduction-band bottom 0.42 eV above r²SCAN's, whose gap is 3.58 eV with the supercell's settings. These values leave out spin–orbit coupling, which narrows the ground state's gap by 0.05 eV. Unless it is said below, a deep level stays put while those edges move, so its depth changes by that edge's shift.", "Each charge's spin was chosen at a k-point that splits degenerate levels, and in PBEsol unless another came close there, so a higher one may be the true one. Only the nearest neighbours are listed, so longer bonds may be left out.", "The remaining notes are on the crystal's structure and ground state.", "In a wide-gap oxide of Ti, V, Nb, Ta, Mo or W, the gap in r²SCAN is typically 0 to 15% below the measured edge of absorption, by our tests."], "caution": "Some of these results are doubtful; see the notes after them.", "values": {"stable_charges": null, "transition_levels": null}, "structure": {"cell": {"a": 5.488, "b": 9.968, "c": 12.33, "beta": 115.14}, "sites": [["Ba", "4e", 0.0793, 0.044, 0.3378], ["W", "4e", 0.3875, 0.2349, 0.641], ["Te", "4e", 0.4287, 0.6114, 0.5714], ["O", "4e", 0.2657, 0.736, 0.7684], ["O", "4e", 0.2885, 0.0984, 0.15], ["O", "4e", 0.2925, 0.1617, 0.7588], ["O", "4e", 0.2897, 0.5147, 0.408], ["O", "4e", 0.4083, 0.2495, 0.9852], ["F", "4e", 0.0002, 0.6715, 0.9718], ["F", "4e", 0.4163, 0.0309, 0.5999]], "relaxed_in": "r²SCAN", "starting_structure": "a measured one from the Crystallography Open Database"}, "ground_state": {"method": "r²SCAN", "program": "our DFT code", "energy_above_hull_meV_per_atom": 0, "magnetic_order": "none"}, "notes_on_the_results": {"notes": ["The defect's levels aren't settled, since at a charge of +1 and −6 a run didn't finish or didn't settle.", "The study goes on without counting those runs of the defect, so none of the numbers below is settled. As the Fermi level rises through the gap, the defect's charge goes from +2 to +1, then −1, then −2, then −4, then −6. (+2/+1) lies 1.59 eV above the valence-band top and 2.95 eV below the conduction-band bottom. (+1/−1) lies 2.00 eV above the valence-band top and 2.54 eV below the conduction-band bottom. It takes more than one electron at once (negative U), and there the charge 0 lies 0.12 eV higher. (−1/−2) lies 2.25 eV above the valence-band top and 2.28 eV below the conduction-band bottom. (−2/−4) lies 2.46 eV above the valence-band top and 2.08 eV below the conduction-band bottom. It takes more than one electron at once (negative U), and there the charge −3 lies 0.33 eV higher. (−4/−6) lies 3.27 eV above the valence-band top and 1.27 eV below the conduction-band bottom. It takes more than one electron at once (negative U), and there the charge −5 lies 0.20 eV higher with its hole self-trapped (and its self-interaction taken out).", "At a charge of −6, one F atom nearby moves 1.0 Å away from the site, and then has 1 Te at 2.21 Å, 1 O at 2.54 Å, 1 F at 2.64 Å and 2 Ba at 2.76 to 3.18 Å, while 2 other F atoms move 0.8 Å. At a charge of −4, one O atom nearby moves 1.8 Å away from the site, and then has 1 Te at 1.82 Å. At a charge of −2, with two unpaired electrons and 89% of the atoms' spin on two O, one O atom nearby moves 1.7 Å, into the empty site, and then has 1 O at 1.24 Å. At a charge of −1, with one unpaired electron and 88% of the atoms' spin on two O, one O atom nearby moves 1.9 Å, into the empty site, and then has 2 O at 1.29 to 1.44 Å. At a charge of +1, with one unpaired electron and 96% of the atoms' spin on three O, one F atom nearby moves 1.8 Å, and then has 1 Te at 1.87 Å, and 3 atoms have between them formed 2 O–O bonds of 1.33 to 1.37 Å.", "Formation energy, not settled: 5.47 eV with the Fermi level in mid-gap (2.18 eV at the valence-band top and −5.74 eV at the conduction-band bottom), under the conditions of growth that favour the defect most, with a chemical potential, counted from the element at 0 K, of −6.18 eV for W, in equilibrium with O₂ gas at 1000 K and 1 bar, solid TeO₂ from the Materials Project and solid BaF₂ from the Materials Project. Under the conditions that favour it least, it costs 1.88 eV more. Where the energy is below zero, the defect would form until it had moved the Fermi level.", "At a charge of −1 the defect can capture an electron from the conduction-band bottom, which frees 2.28 eV. Its luminescence isn't settled, since with the atoms held the charge of −2 didn't stay on the defect, so these numbers are only for information. The atoms then move, by 6.5 amu^½ Å in mass-weighted distance, and give 2.37 eV to phonons, which is more than that, so it gives off no light. Of that relaxation, 0.19 eV is the correction for the cell's size, mostly for the ions' polarisation beyond it. The motion and its forces are only those within the cell. By the forces that set off that motion, the phonons' mean energy is 15 meV, and so the Huang–Rhys factor is 163. The two states' parabolas cross 0.00 eV up, which is the classical barrier to capture without light. Any error in HSE06's gap passes into these energies.", "At a charge of +2, +1, 0, −4 and −6 at least one starting structure didn't settle, or rearranged the whole cell, and is left out. At a charge of −4 or above, the vacancy's holes can bond the anions around it in many ways. So further starting structures brought those anions together, or moved one towards the empty site. The most promising new structures, if any, were also relaxed in r²SCAN, and count where it finds them clearly lower. A still lower one isn't ruled out. At a charge of −6 the correction for the cell's size is 3.8 eV. It takes the charge as a point, and hasn't been tested here at so high a charge, so what rests on that state is less sure than usual."], "on_the_method": {"known_error": "This sort of defect wasn't checked systematically, but donors' levels deeper than 0.1 eV were 0.4 eV from measured ones on average, and anion vacancies' 0.6 eV; formation energies were 0.5 eV off for Schottky and Frenkel pairs, nearly all in halides, and a like calculation of neutral oxygen vacancies was 0.8 eV off."}}, "run_times": {"this_property": ["Our DFT code, r²SCAN single point (40 atoms, 16 k-points): 24 s on 4 vCPUs (AMD EPYC).", "Our DFT code, HSE06 single point with band energies (40 atoms, 8 k-points, bands at 1 k-point): 5.1 min on 16 vCPUs (AMD EPYC).", "Our DFT code, r²SCAN single point with band energies (40 atoms, 45 k-points, bands at 4 k-points): 18 s on 16 vCPUs (AMD EPYC).", "Our DFT code, r²SCAN DFPT Γ-point phonons, permittivity and Born charges with their ground state (40 atoms, 16 k-points, further k-points of its own for the field's response): 2.2 min on 16 vCPUs (AMD EPYC).", "pydefect, finite-size charge corrections, 98 runs: 2 to 5 s each on 4 vCPUs, summing to 4.1 min.", "Its runs, timed or not, include those on the perfect crystal, and any on an element, but not those behind its hull of competing phases."]}}